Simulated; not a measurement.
{"formula": "CuHg2GaS4", "space_group": "I-4", "property": "point defect", "of": {"defect": "Si on Ga's site"}, "method": {"name": "HSE06 supercell at one k-point, with the atoms held where r²SCAN left them after a search in PBEsol, and corrected for its size", "program": "VASP 6.6.1, with our DFT code for the band gap and the permittivities, and pydefect 0.10.1 for the correction", "known_error": "Twenty donors' levels were 0.13 eV from measured ones on average, but the eight deeper than 0.1 eV were 0.3 off and the worst 1.2."}, "notes": ["Charges from +1 to −1 were calculated, in a supercell of 48 atoms whose images lie 10.5 Å apart. There, at one mean-value k-point, away from Γ, VASP relaxed eight defect structures with PBEsol, and then, with r²SCAN, the best at each charge that the defect held. A relaxation stops, often at its first step in the second functional, once it is predicted to gain under 4 meV more in the first or 8 meV in the second, and that gain is counted. One that runs out of steps may have up to 50 meV left. The size correction (after Kumagai and Oba) uses a static permittivity of 16 to 21 by axis, from our DFT code's perturbation theory with r²SCAN. That functional gives this crystal a direct gap of only 0.18 eV, so the permittivity is a rough one, from a coarse k-mesh that avoids the points of high symmetry.", "A shallow level's depth isn't the hybrid's own, since the model takes its mass and permittivity from the study in r²SCAN.", "The remaining notes are on the crystal's structure and ground state.", "r²SCAN puts Cu's and Ag's filled d levels too high, so such a compound's gap is typically 0.6 to 1.1 eV too narrow, and can close."], "caution": "Some of these results are doubtful; see the notes after them.", "structure": {"cell": {"a": 5.661, "c": 10.972}, "sites": [["Cu", "2a", 0, 0, 0], ["Hg", "2b", 0, 0, 0.5], ["Hg", "2c", 0, 0.5, 0.25], ["Ga", "2d", 0, 0.5, 0.75], ["S", "8g", 0.2075, 0.2506, 0.8758]], "relaxed_in": "r²SCAN", "starting_structure": "a calculated one from the Alexandria database"}, "values": {"host_band_gap_eV": 0.98, "stable_charges": [1, 0], "transition_levels": [{"charges": "+1/0", "above_valence_band_eV": 0.98, "below_conduction_band_eV": 0.0, "kind": "shallow donor"}]}, "ground_state": {"method": "r²SCAN", "program": "our DFT code", "energy_above_hull_meV_per_atom": 17, "magnetic_order": "none"}, "notes_on_the_results": {"notes": ["VASP then ran HSE06 on two of the defect's structures and on the perfect cell, with the atoms held. Those are the states that were stable in r²SCAN or might become so, and the hybrid hasn't tested any other charge. The valence-band top is the perfect cell's highest level, moved by r²SCAN's step from its k-point to the true top, and the gap of 1.0 eV is HSE06's by our DFT code. These values leave out spin–orbit coupling, which narrows the ground state's gap by 0.04 eV.", "As the Fermi level rises through the gap, the defect's charge goes from +1 to 0. (+1/0) is shallow: no deeper state of its electron was found, and a hydrogen-like model with a calculated band mass of 0.088 free-electron masses binds it by under 0.01 eV. No negative state was found to be stable in the gap.", "Counting from the valence-band top, the study from r²SCAN's energies, in the same gap, has (+1/0) shallow, under 0.01 eV from the conduction-band bottom by a hydrogen-like model.", "At a charge of +1, it has 4 S at 2.15 Å, where Ga had 4 S at 2.30 Å.", "In HSE06 some of the charge is in a band at a charge of 0, so that state is left out.", "At a charge of −1 the extra electrons spread widely from each of the search's usual starting structures that settled in PBEsol, whose conduction band lies too low. So three distorted starting structures were relaxed again at a k-point where that band lies 0.60 eV higher. The lowest structure that kept those electrons localised was relaxed in r²SCAN at the usual k-point, and kept them there too.", "These further numbers aren't settled. A state at a charge of 0 isn't counted, since some of the charge is in a band. If it is counted, then by HSE06's own states, at +1 and 0, (+1/0) lies 0.85 eV inside the conduction band. The energy of so spread an electron depends on the cell. At its one k-point, the perfect crystal's lowest empty level lies 1.14 eV above the conduction-band bottom, and the electron gains up to 0.12 eV by exchange with itself.", "With so narrow a gap in r²SCAN the bands are far from parabolic, so the band mass is rough, and so is a shallow level's depth. Only the nearest neighbours are listed, so longer bonds may be left out."]}, "run_times": {"this_property": ["Our DFT code, r²SCAN single point (8 atoms, 4×4×4 k-mesh): 7 s on 4 vCPUs (AMD EPYC).", "Our DFT code, HSE06 single point, 2 runs (8 atoms, 5×5×5 k-mesh): 52 to 75 s each on 16 vCPUs (AMD EPYC).", "Our DFT code, HSE06 single point with band energies (8 atoms, 5×5×5 k-mesh, bands at 3 k-points): 89 s on 16 vCPUs (AMD EPYC).", "Our DFT code, r²SCAN single point with band energies (8 atoms, 5×5×5 k-mesh, bands at 4 k-points): 8 s on 4 vCPUs (AMD EPYC).", "Our DFT code, r²SCAN DFPT permittivity and Born charges with their ground state (8 atoms, 4×4×4 k-mesh): 1.9 min on 16 vCPUs (AMD EPYC).", "Our DFT code, r²SCAN DFPT Γ-point phonons with their ground state (8 atoms, 4×4×4 k-mesh): 7.2 min on 16 vCPUs (AMD EPYC).", "pydefect, finite-size charge corrections, 9 runs: 2 to 4 s each on 4 vCPUs, summing to 23 s.", "Its runs, timed or not, include those on the perfect crystal, and the semilocal search for the defect's structures."]}}